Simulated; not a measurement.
{"material": "amorphous SiO₂/largely crystalline HfO₂ with an oxide layer of 50% Dy and 50% W", "family": "dipole layers between amorphous silica and largely crystalline hafnia", "design": {"dopant": "Dy", "codopant": "W", "share": 50}, "added_cations_1e14_per_cm2": {"Dy": 3.63, "W": 3.63}, "method": "Learned potentials made this structure. NEP89 quenched the two films, and PET-MAD relaxed them, and then, with every mass set to 25 u, melted the middle of the stack at 5000 K, held it at 3200 K for 4.5 ps, cooled it to 1400 K in 9 ps and then to 100 K, and relaxed it. r²SCAN in our DFT code at 500 eV (PAW, Γ point, dipole correction) then relaxed it for up to 12 steps, towards 0.12 eV/Å. Atoms tagged 0 stayed where the potentials put them, and those tagged 2 moved as one body. The undoped stacks' and crystalline oxides' values were calculated beforehand in our DFT code, with the same PAW files. A threshold shift is the vacuum step of a blank, which is the same stack with a layer of HfO₂, less this stack's. The learned potential is poor for open 4f shells, so it melted Y in place of Dy, and only the DFT relaxation tells the two apart. There Dy is trivalent, with its 4f electrons held in the core, so their levels are left out of the gap.", "check_against_measurements": "This method missed its check: for six elements, differences between mean shifts were 0.32 V off, where 0.25 was allowed and predicting no change gives 0.44. That supports a large change's direction, and not its size. The other quantities are unchecked. Measured with Dy alone, in other stacks: about −0.25 V from a 1 nm cap, of which an unknown share reached the interface (Van Elshocht et al., Journal of Vacuum Science and Technology B 27, 209, 2009). No measured shift was compared for W.", "limits": "There is no silicon channel, gate metal or fixed charge, and the layer was put at the interface by hand. The potentials have no explicit long-range electrostatics. PET-MAD's energies favour large dipoles more than r²SCAN's do, so it probably exaggerates differences between layers. The slab's free faces can set its gap. The melt's height is fixed by an assumed volume for each oxide, which the added thickness mostly repeats.", "note": "This is one small glass. Its step scatters from glass to glass by 0.6 to 1.2 V, depending on the layer, so only the mean of many is a prediction. A state's shares are as our DFT code divides it among the atoms, and another division would give other shares.", "caution": "Some of these results are doubtful; see the notes after them.", "zero_of_the_shifts": "The blank only adds HfO₂ to HfO₂, which should shift nothing, yet its vacuum step lies 0.26 ± 0.05 V from that of the stack with no layer, for an unknown cause. So the zero of these shifts is unsure by about that much, and those from the blank were mostly more negative than the measured ones.", "threshold_shift_of_all_cells_V": {"mean": -0.297, "standard_error": 0.073, "cells": 128, "mean_from_the_stack_with_no_layer": -0.032}, "r2SCAN": {"vacuum_step_hafnia_less_silica_eV": -1.627, "slab_gap_eV": 2.882, "highest_filled_state_shares": {"Si": 0.0, "O": 0.95, "Hf": 0.04, "Dy": 0.01, "W": 0.0}, "lowest_empty_state_shares": {"Si": 0.01, "O": 0.4, "Hf": 0.01, "Dy": 0.01, "W": 0.57}, "threshold_shift_V": 0.231, "largest_force_left_eV_per_angstrom": 0.051, "dopants": {"Dy": {"effective_coordination_number": 5.59, "oxygen_bond_angstrom": 2.262, "share_of_its_oxygens_on_Si": 0.27, "share_of_its_oxygens_on_Hf": 0.64}, "W": {"effective_coordination_number": 4.65, "oxygen_bond_angstrom": 1.838, "share_of_its_oxygens_on_Si": 0.17, "share_of_its_oxygens_on_Hf": 0.56}}, "Si_O_Si_bridges": 44, "oxygens_on_one_Si": 8, "O_O_bonds": 0}, "structure_from_the_learned_potentials": {"cell_angstrom": [10.5, 10.5, 30.0], "elements": "Si O O Si O O O O O O O O O O Si O O O O Si O Si O Si O O O Si O O Si O Si Si O O O O O Si O O Si Si Si Si Si O O O O O O Si Si O O O Si Si Si Si O O O O O O Si Si O O O O Hf O O Hf Hf O O Hf O O O O O Hf Hf O O Hf Hf O O Hf O O O O O Hf O O O Hf Hf Hf O O Hf O O O Hf O O O O O O O O Hf O Hf Hf Hf Hf O O O O O O O O Hf Hf Hf Hf O O O O Dy O O O O Dy O O O W O O Dy O W O O O O O O Dy W O W", "tags": "10011111001101001000000010101101100110010001010000011001001111001111100122122122222111111222112121112121222112121222112211221121211122121222111111111111111111111111111111", "positions_angstrom": [[5.571, 5.358, 9.901], [6.033, 1.217, 6.321], [3.886, 8.082, 8.637], [3.343, 4.999, 11.942], [1.35, 1.347, 11.926], [10.1, 6.983, 11.667], [10.283, 0.663, 9.706], [6.378, 3.979, 10.064], [4.447, 2.524, 8.048], [1.002, 2.716, 5.284], [3.075, 3.38, 12.26], [8.089, 9.996, 10.285], [8.086, 0.843, 8.007], [1.491, 7.608, 9.786], [3.244, 1.565, 8.577], [6.092, 9.52, 7.853], [1.872, 5.702, 11.673], [9.304, 9.105, 8.056], [6.905, 5.936, 6.05], [1.547, 9.244, 5.888], [5.449, 5.414, 8.3], [9.769, 4.477, 8.517], [0.288, 3.91, 7.417], [2.596, 6.413, 6.011], [6.618, 0.085, 12.407], [10.462, 9.365, 5.609], [0.315, 9.433, 11.55], [6.982, 0.121, 7.023], [4.198, 5.658, 13.125], [4.08, 5.14, 10.503], [2.14, 1.703, 5.899], [7.419, 1.989, 10.916], [1.491, 8.824, 14.961], [4.805, 9.402, 8.824], [7.857, 9.764, 5.955], [8.926, 3.42, 9.387], [0.407, 8.451, 13.869], [8.753, 5.523, 7.827], [1.642, 5.239, 5.413], [2.846, 1.927, 11.619], [5.622, 3.816, 6.149], [9.032, 7.354, 5.992], [8.516, 5.862, 6.263], [7.866, 0.59, 11.475], [4.952, 2.414, 6.497], [0.116, 0.515, 11.322], [9.152, 8.893, 6.421], [4.192, 6.049, 5.992], [2.104, 0.169, 5.347], [2.278, 7.878, 5.306], [9.487, 4.816, 5.402], [2.838, 2.044, 10.021], [0.862, 3.128, 16.7], [5.515, 5.344, 6.664], [2.284, 7.912, 8.388], [5.21, 9.655, 10.362], [2.138, 6.531, 7.566], [2.01, 1.713, 7.535], [9.0, 10.41, 8.99], [10.028, 8.409, 12.51], [0.817, 6.373, 10.645], [7.812, 3.522, 10.595], [3.814, 0.082, 8.415], [1.738, 9.137, 7.492], [0.138, 5.329, 9.633], [9.286, 0.842, 12.226], [6.367, 6.531, 10.675], [3.981, 0.823, 12.052], [5.053, 10.122, 11.883], [0.465, 4.179, 5.827], [3.65, 2.209, 5.55], [4.963, 8.872, 12.879], [7.284, 9.983, 24.649], [2.036, 2.972, 24.667], [7.613, 8.174, 20.406], [2.037, 9.977, 24.654], [4.48, 6.469, 24.716], [2.168, 8.312, 20.697], [5.909, 2.972, 23.175], [9.724, 2.976, 24.713], [7.284, 2.98, 24.643], [0.664, 9.978, 23.183], [9.726, 6.479, 24.706], [0.754, 4.856, 19.095], [5.862, 6.357, 17.045], [6.77, 7.177, 14.488], [3.349, 10.001, 20.859], [4.733, 3.147, 19.621], [7.621, 4.638, 20.438], [2.036, 6.479, 24.665], [4.48, 2.967, 24.71], [0.666, 2.979, 23.192], [2.01, 4.662, 20.632], [5.429, 0.064, 17.359], [10.049, 4.727, 22.897], [4.722, 9.812, 19.341], [2.072, 8.225, 22.703], [8.756, 6.433, 20.406], [8.779, 8.153, 18.533], [6.11, 9.965, 20.899], [7.321, 8.227, 22.698], [9.722, 6.189, 18.478], [10.047, 8.228, 22.891], [0.851, 9.876, 20.972], [2.076, 4.73, 22.71], [8.579, 8.228, 24.28], [3.328, 1.22, 24.288], [7.538, 1.193, 20.647], [1.257, 6.515, 21.133], [7.322, 4.735, 22.694], [2.288, 1.236, 20.57], [4.479, 9.97, 24.713], [8.697, 4.53, 18.684], [9.725, 9.978, 24.706], [8.575, 1.227, 24.277], [7.319, 1.228, 22.691], [6.669, 1.526, 18.823], [6.23, 6.558, 20.869], [10.048, 1.23, 22.893], [4.793, 1.22, 22.891], [1.084, 1.153, 18.965], [6.131, 4.586, 19.092], [4.798, 4.724, 22.9], [3.328, 8.219, 24.289], [0.861, 2.934, 21.01], [5.101, 6.404, 18.991], [8.576, 4.727, 24.28], [7.347, 7.644, 16.883], [5.91, 9.973, 23.18], [8.683, 2.798, 20.539], [6.157, 2.914, 21.08], [3.194, 4.452, 15.462], [2.072, 1.232, 22.703], [4.796, 8.221, 22.898], [2.603, 9.977, 14.725], [7.286, 6.478, 24.659], [8.646, 10.04, 20.379], [0.667, 6.478, 23.188], [5.915, 6.474, 23.185], [3.331, 4.72, 24.293], [6.533, 9.143, 14.142], [0.818, 9.002, 16.443], [6.294, 8.281, 18.778], [3.802, 5.165, 19.92], [4.011, 1.246, 19.292], [10.246, 2.926, 18.886], [3.425, 6.542, 17.549], [1.155, 8.041, 18.866], [8.276, 4.44, 11.827], [8.74, 6.385, 16.729], [7.629, 6.394, 12.326], [8.45, 8.528, 12.89], [3.313, 1.534, 16.095], [3.896, 7.928, 19.726], [4.107, 10.236, 15.916], [3.323, 2.978, 20.986], [3.324, 3.513, 18.071], [4.505, 6.377, 15.132], [5.382, 0.36, 14.792], [7.251, 0.816, 17.136], [7.521, 9.663, 16.061], [2.44, 7.508, 15.313], [4.953, 8.584, 15.52], [8.964, 0.903, 17.795], [7.118, 2.122, 16.076], [3.311, 9.345, 17.429], [10.292, 9.89, 18.845], [2.61, 3.16, 16.508], [0.795, 6.236, 16.984], [1.962, 7.499, 17.235]]}, "structure_after_r2SCAN": {"cell_angstrom": [10.5, 10.5, 30.0], "elements": "Si O O Si O O O O O O O O O O Si O O O O Si O Si O Si O O O Si O O Si O Si Si O O O O O Si O O Si Si Si Si Si O O O O O O Si Si O O O Si Si Si Si O O O O O O Si Si O O O O Hf O O Hf Hf O O Hf O O O O O Hf Hf O O Hf Hf O O Hf O O O O O Hf O O O Hf Hf Hf O O Hf O O O Hf O O O O O O O O Hf O Hf Hf Hf Hf O O O O O O O O Hf Hf Hf Hf O O O O Dy O O O O Dy O O O W O O Dy O W O O O O O O Dy W O W", "tags": "10011111001101001000000010101101100110010001010000011001001111001111100122122122222111111222112121112121222112121222112211221121211122121222111111111111111111111111111111", "positions_angstrom": [[5.549, 5.192, 9.881], [6.033, 1.217, 6.321], [3.886, 8.082, 8.637], [3.307, 4.813, 11.865], [1.318, 1.187, 11.969], [10.055, 6.841, 11.58], [10.254, 0.559, 9.778], [6.373, 3.816, 9.958], [4.447, 2.524, 8.048], [1.002, 2.716, 5.284], [2.99, 3.231, 12.242], [8.071, 9.869, 10.286], [8.086, 0.843, 8.007], [1.49, 7.584, 9.79], [3.244, 1.565, 8.577], [6.092, 9.52, 7.853], [1.888, 5.626, 11.635], [9.304, 9.105, 8.056], [6.905, 5.936, 6.05], [1.547, 9.244, 5.888], [5.449, 5.414, 8.3], [9.769, 4.477, 8.517], [0.288, 3.91, 7.417], [2.596, 6.413, 6.011], [6.585, -0.033, 12.45], [10.462, 9.365, 5.609], [0.252, 9.31, 11.687], [6.982, 0.121, 7.023], [4.221, 5.387, 13.043], [4.047, 4.917, 10.431], [2.14, 1.703, 5.899], [7.391, 1.805, 10.796], [1.397, 8.191, 14.952], [4.805, 9.402, 8.824], [7.857, 9.764, 5.955], [8.931, 3.357, 9.314], [0.259, 7.986, 13.876], [8.753, 5.523, 7.827], [1.642, 5.239, 5.413], [2.806, 1.758, 11.637], [5.622, 3.816, 6.149], [9.032, 7.354, 5.992], [8.516, 5.862, 6.263], [7.808, 0.452, 11.482], [4.952, 2.414, 6.497], [0.056, 0.385, 11.392], [9.152, 8.893, 6.421], [4.192, 6.049, 5.992], [2.104, 0.169, 5.347], [2.278, 7.878, 5.306], [9.487, 4.816, 5.402], [2.814, 1.919, 10.047], [0.818, 2.318, 16.594], [5.515, 5.344, 6.664], [2.284, 7.912, 8.388], [5.229, 9.647, 10.349], [2.138, 6.531, 7.566], [2.01, 1.713, 7.535], [8.964, 10.375, 9.007], [9.938, 8.199, 12.502], [0.839, 6.315, 10.613], [7.798, 3.338, 10.495], [3.814, 0.082, 8.415], [1.738, 9.137, 7.492], [0.171, 5.267, 9.616], [9.21, 0.728, 12.26], [6.335, 6.306, 10.741], [3.94, 0.666, 12.111], [5.049, 9.993, 11.898], [0.465, 4.179, 5.827], [3.65, 2.209, 5.55], [4.982, 8.636, 12.746], [7.251, 9.074, 24.509], [2.003, 2.063, 24.526], [7.577, 7.293, 20.253], [2.003, 9.067, 24.514], [4.446, 5.56, 24.575], [2.136, 7.416, 20.572], [5.876, 2.063, 23.035], [9.69, 2.067, 24.572], [7.25, 2.07, 24.502], [0.63, 9.068, 23.043], [9.692, 5.57, 24.566], [0.71, 3.98, 18.95], [5.839, 5.575, 16.882], [6.872, 6.704, 14.473], [3.308, 9.111, 20.736], [4.701, 2.251, 19.48], [7.565, 3.738, 20.292], [2.003, 5.57, 24.525], [4.447, 2.058, 24.57], [0.632, 2.069, 23.052], [1.979, 3.777, 20.484], [5.421, -0.771, 17.312], [10.016, 3.818, 22.757], [4.685, 8.922, 19.236], [2.039, 7.315, 22.563], [8.696, 5.532, 20.252], [8.756, 7.269, 18.399], [6.076, 9.084, 20.776], [7.287, 7.317, 22.558], [9.652, 5.28, 18.334], [10.014, 7.319, 22.751], [0.808, 8.967, 20.828], [2.042, 3.82, 22.57], [8.545, 7.318, 24.14], [3.295, 0.31, 24.148], [7.507, 0.314, 20.517], [1.215, 5.617, 20.994], [7.289, 3.825, 22.554], [2.254, 0.352, 20.43], [4.446, 9.06, 24.573], [8.646, 3.622, 18.547], [9.692, 9.068, 24.566], [8.542, 0.318, 24.137], [7.286, 0.318, 22.551], [6.577, 0.767, 18.742], [6.188, 5.667, 20.718], [10.015, 0.321, 22.753], [4.759, 0.311, 22.751], [1.061, 0.26, 18.825], [6.082, 3.709, 18.928], [4.764, 3.814, 22.76], [3.295, 7.31, 24.148], [0.826, 2.039, 20.855], [5.075, 5.535, 18.859], [8.542, 3.818, 24.14], [7.35, 6.828, 16.66], [5.877, 9.064, 23.04], [8.646, 1.913, 20.427], [6.115, 2.041, 20.952], [3.132, 3.728, 15.331], [2.039, 0.322, 22.563], [4.763, 7.312, 22.757], [2.523, 9.311, 14.724], [7.252, 5.569, 24.519], [8.6, 9.147, 20.262], [0.633, 5.568, 23.048], [5.882, 5.564, 23.045], [3.298, 3.811, 24.153], [6.501, 8.683, 14.062], [0.738, 8.243, 16.451], [6.256, 7.421, 18.648], [3.77, 4.319, 19.804], [3.958, 0.367, 19.163], [10.213, 2.03, 18.78], [3.378, 5.743, 17.374], [1.12, 7.15, 18.746], [8.273, 4.159, 11.784], [8.691, 5.508, 16.576], [7.661, 6.078, 12.319], [8.357, 8.305, 12.864], [3.287, 0.815, 15.995], [3.856, 7.042, 19.594], [4.064, 9.5, 15.889], [3.285, 2.099, 20.839], [3.273, 2.726, 17.962], [4.399, 5.683, 15.118], [5.399, -0.237, 14.88], [7.217, 0.077, 17.069], [7.514, 8.969, 15.997], [2.3, 6.813, 15.198], [4.827, 7.913, 15.295], [8.904, 0.107, 17.8], [7.177, 1.432, 16.062], [3.286, 8.574, 17.357], [10.247, 9.011, 18.735], [2.557, 2.422, 16.385], [0.746, 5.378, 16.826], [1.875, 6.66, 17.106]]}, "notes_on_the_results": {"known_limit": "Where our DFT code holds a lanthanide's 4f shell in the core, it uses pslibrary's PAW files with an added f projector. That projector was set by agreement with VASP, so a repeat in VASP isn't wholly independent. "}, "run_times": ["melt and quench of 2 cells with the learned potential PET-MAD, 64 runs (170 atoms): 2,054 to 5,430 s each on 4 vCPUs (AMD EPYC, Intel Xeon).", "r²SCAN relaxation in our DFT code, 128 runs (170 atoms): 115 to 960 s each on 16 vCPUs (AMD EPYC, Intel Xeon).", "HSE06 single point in our DFT code, 4 runs (170 atoms): 704 to 1,156 s each on 16 vCPUs (AMD EPYC, Intel Xeon)."]}